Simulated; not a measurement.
{"material": "Fm-3m Ir(111) on P4₂/mnm RuO₂(101)", "family": "joints between two conductors", "design": {"substrate": "RuO2", "film": "Ir", "fit": 1}, "method": "One abrupt interface between two stoichiometric slabs in vacuum, at 0 K, with the film strained to the substrate. Indices are on the axes of each space group's standard setting. Each crystal was relaxed beforehand in r²SCAN+rVV10 in VASP. The learned potential PET-MAD ranked its faces and endings, and with D3 chose the arrangement, and but for magnetic metals and some other magnets set the film's thinning and inner displacements and each slab's far face, which DFT holds as they are. r²SCAN+rVV10 in our DFT code (PAW, 480 eV, dipole correction) relaxed up to 6 Å on each side of the interface, and the same atoms of each slab alone, for up to three pairs of endings. The values are those of the pair with the highest work of separation less the cost of its two cuts, which is the potential's less what the bare slabs gain in DFT.", "check_against_measurements": {"summary": "The works were compared with published values for 30 pairs. The 6 pairs of solid elements, whose values rest on estimated surface energies, were 0.27 J/m² off (root mean square), but the 24 of a metal on a carbide, nitride or boride, mostly measured as liquid drops and then raised by 28% (the median by which the solid metals' calculated surface energies exceed their liquids' measured surface tensions), were 1.3 J/m² too high on average, and their differences hardly beat predicting none (1.15 against 1.26 J/m²). The work functions of 41 faces, nearly all of elements, were 0.31 eV off, and 0.11 eV too low on average. Works between other compounds, and the distance, are unchecked. About a fifth of the library was added after this comparison: most of its magnets, ordered alloys and semimetals, every crystal of over 24 atoms, and those with Pr, Nd or a noble gas.", "properties": {"work of separation": {"bar": "missed, with an error in a change of 1.18 J/m², against a bar of 0.45 and 1.44 for predicting no change", "least_change_taken_as_resolved": "1.45 J/m²"}, "contact potential": {"bar": "missed, with an error in a change of 0.41 eV, against a bar of 0.30 and 0.82 for predicting no change", "least_change_taken_as_resolved": "0.45 eV"}}}, "warnings": ["Nothing tests how far the two crystals would react in time, or whether this interface could be grown. Other faces, endings or oxygen contents can give very different values."], "substrate": {"formula": "RuO2", "space_group": "P4_2/mnm", "lattice_lengths_A": [4.469, 4.469, 3.11], "face": "(101)", "cells_in_the_ending": 1, "outer_planes_before_relaxing": "O₂, Ru₂ at 0.8 Å, O₂ at 1.6 Å, O₂ at 2.6 Å", "on_the_relaxed_bare_face": "each element's outermost atom lies at a depth of 0.0 Å for O and 0.7 Å for Ru", "bare_work_function_eV": 5.35}, "film": {"formula": "Ir", "space_group": "Fm-3m", "lattice_lengths_A": [3.833, 3.833, 3.833], "face": "(111)", "cells_in_the_ending": 1, "outer_planes_before_relaxing": "Ir, Ir at 2.2 Å", "note": "The lattice lengths are the unstrained crystal's, and the bare levels the strained film's.", "bare_work_function_eV": 5.65}, "fit": "4 cells of Ir(111) on 1 of RuO₂(101), with [1-21] along [010], in 24.3 Å² and 54 atoms; the film is strained by +0.4% and −4.8% in the plane and +1.2% along its normal", "values": {"work_of_separation_J_per_m2": 2.57, "shortest_distance_across_A": 1.98, "contact_potential_eV": 0.29}, "standard_errors": {}, "definitions": {"work_of_separation_J_per_m2": "The energy to part the interface into two relaxed slabs, with the film still strained.", "shortest_distance_across_A": "The shortest distance between an atom of the substrate and one of the film.", "contact_potential_eV": "The film's work function less the substrate's, on the bare faces that join."}, "search": ["the learned potential PET-MAD, with D3's dispersion, relaxed 32 placings, and has a work of separation of 2.68 J/m² for this one", "RuO₂ ends, before relaxing and in one cell of its face, in O₂, Ru₂ at 0.8 Å, O₂ at 1.6 Å, O₂ at 2.6 Å"], "other_endings": [], "bonding": "shortest distance across 1.98 Å (Ir–O, the film's atom first); contacts within 1.17 times their covalent radii and 0.7 Å of both atoms' shortest: Ir–O 8.2 per nm² at 1.98–1.99 Å, Ir–Ru 8.2 per nm² at 2.73–2.84 Å", "structure": {"cell_A": [[4.469, 0.0, 0.0], [0.0, 5.444, 0.0], [0.0, 0.0, 38.4]], "symbols": "O O Ru Ru O O O O Ru Ru O O O O Ru Ru O O O O Ru Ru O O O O Ru Ru O O Ir Ir Ir Ir Ir Ir Ir Ir Ir Ir Ir Ir Ir Ir Ir Ir Ir Ir Ir Ir Ir Ir Ir Ir", "substrate_atoms": 30, "positions_from_the_learned_potential_A": [[1.3, 0.45, 6.86], [0.94, 3.17, 6.87], [0.12, 1.68, 7.6], [2.12, 4.4, 7.6], [3.14, 2.77, 8.35], [3.57, 0.05, 8.35], [1.37, 4.21, 9.36], [0.86, 1.49, 9.36], [4.45, 5.33, 10.11], [2.25, 2.61, 10.12], [3.1, 1.01, 10.91], [3.61, 3.73, 10.91], [1.36, 2.43, 11.89], [0.87, 5.16, 11.89], [0.0, 3.55, 12.67], [2.23, 0.83, 12.67], [3.1, 4.68, 13.45], [3.6, 1.96, 13.45], [1.37, 0.66, 14.44], [0.87, 3.38, 14.43], [4.47, 1.79, 15.23], [2.24, 4.51, 15.23], [3.1, 2.92, 15.98], [3.6, 0.2, 15.98], [1.33, 4.31, 16.99], [0.9, 1.59, 16.99], [0.02, 0.02, 17.77], [2.2, 2.74, 17.78], [3.21, 1.27, 18.5], [3.5, 3.98, 18.5], [2.03, 1.31, 31.54], [2.75, 5.39, 29.34], [1.23, 5.39, 27.12], [1.96, 1.31, 24.89], [2.68, 5.39, 22.66], [1.15, 5.4, 20.36], [2.03, 4.03, 31.54], [2.75, 2.67, 29.34], [1.23, 2.67, 27.12], [1.96, 4.03, 24.88], [2.67, 2.67, 22.63], [1.18, 2.68, 20.34], [4.26, 2.67, 31.54], [0.52, 1.31, 29.34], [3.47, 1.31, 27.12], [4.2, 2.67, 24.84], [0.46, 1.3, 22.62], [3.4, 1.3, 20.47], [4.26, 5.39, 31.54], [0.52, 4.03, 29.34], [3.47, 4.03, 27.12], [4.2, 5.39, 24.88], [0.46, 4.04, 22.62], [3.41, 4.03, 20.47]], "relaxed_positions_A": [[1.3, 0.45, 6.86], [0.94, 3.17, 6.87], [0.12, 1.68, 7.6], [2.12, 4.4, 7.6], [3.14, 2.77, 8.35], [3.57, 0.05, 8.35], [1.37, 4.21, 9.36], [0.86, 1.49, 9.36], [4.45, 5.33, 10.11], [2.25, 2.61, 10.12], [3.1, 1.01, 10.91], [3.61, 3.73, 10.91], [1.36, 2.43, 11.89], [0.87, 5.16, 11.89], [0.0, 3.55, 12.67], [2.23, 0.83, 12.67], [3.1, 4.67, 13.45], [3.6, 1.95, 13.45], [1.36, 0.67, 14.44], [0.87, 3.39, 14.44], [4.46, 1.78, 15.23], [2.23, 4.5, 15.23], [3.1, 2.91, 15.98], [3.6, 0.18, 15.98], [1.33, 4.3, 16.99], [0.88, 1.58, 16.99], [0.01, -0.01, 17.78], [2.18, 2.71, 17.78], [3.19, 1.24, 18.49], [3.47, 3.96, 18.49], [2.06, 1.3, 31.52], [2.78, 5.39, 29.33], [1.26, 5.39, 27.11], [1.99, 1.31, 24.9], [2.7, 5.39, 22.65], [1.18, 5.39, 20.36], [2.06, 4.03, 31.52], [2.78, 2.67, 29.33], [1.26, 2.67, 27.11], [1.99, 4.03, 24.89], [2.7, 2.66, 22.64], [1.2, 2.67, 20.32], [4.29, 2.67, 31.52], [0.55, 1.31, 29.33], [3.5, 1.31, 27.11], [4.23, 2.67, 24.84], [0.48, 1.31, 22.61], [3.42, 1.3, 20.47], [4.29, 5.39, 31.52], [0.55, 4.03, 29.33], [3.5, 4.03, 27.11], [4.23, 5.39, 24.87], [0.48, 4.03, 22.62], [3.43, 4.02, 20.47]], "largest_force_eV_per_A": 0.025}, "run_times": ["structure search with the learned potential PET-MAD and D3 (54 atoms): 128 s on 16 vCPUs (AMD EPYC).", "r²SCAN+rVV10 relaxation of a slab in our DFT code, 3 runs (24 to 54 atoms): 22 to 96 s each on 16 vCPUs (AMD EPYC).", "r²SCAN+rVV10 single point of a slab in our DFT code, 3 runs (24 to 54 atoms): 22 to 108 s each on 16 vCPUs (AMD EPYC, Intel Xeon)."]}